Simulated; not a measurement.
{"formula": "Ba3Mo2O6N2", "space_group": "R-3m", "property": "phonon spectrum", "method": {"name": "harmonic phonons by finite displacements in r²SCAN", "program": "Our DFT code for the forces and phonopy 4.13 for the interpolation, with our own scripts for the force constants and sums", "known_error": "In our tests of r²SCAN, 11 of 136 crystals with a measured structure had an imaginary mode, and in 7 crystals whose lowest mode was at 20i to 73i cm⁻¹, VASP's lay within 9 cm⁻¹ of it."}, "notes": ["The force constants are from frozen waves at 4 distinct wavevectors, on a superlattice that is at least 11 Å across.", "The LO–TO splitting is from Born charges and ε∞ found by perturbation theory in our DFT code with r²SCAN.", "The optical frequencies at Γ are without the shift of the longitudinal modes.", "The zone's boundary is listed only where a wave doubles the cell.", "The dispersion's lines are in the reciprocal axes of the conventional cell, and run from Γ up to the wave that doubles the primitive cell. A point with * is interpolated, which is least sure for the lowest branches, and can make a real mode imaginary. At ζ = 0 the longitudinal modes have their shift for that direction.", "A negative frequency is an imaginary one.", "Wavevectors q are in the reciprocal axes of the conventional cell.", "The remaining notes are on the crystal's structure and ground state.", "In a wide-gap oxide of Ti, V, Nb, Ta, Mo or W, the gap in r²SCAN is typically 0 to 15% below the measured edge of absorption, by our tests."], "caution": "Some of these results are doubtful; see the notes after them.", "values": {"has_imaginary_modes": true, "most_imaginary_frequency_cm-1": -32, "most_imaginary_at": "Γ", "highest_frequency_cm-1": 1051, "optical_frequencies_at_gamma_cm-1": [-32, 44, 44, 74, 88, 88, 93, 93, 98, 109, 109, 131, 152, 155, 160, 160, 170, 170, 288, 288, 297, 297, 332, 356, 356, 377, 377, 388, 728, 728, 731, 731, 781, 812, 997, 1010], "highest_longitudinal_frequency_at_gamma_cm-1": 1051, "frequencies_at_zone_boundary_cm-1": {"q = (0, 0, 3/2)": [-18, 35, 35, 46, 46, 59, 59, 69, 96, 96, 102, 108, 108, 111, 128, 154, 154, 156, 161, 161, 178, 291, 291, 313, 313, 346, 346, 374, 380, 380, 383, 724, 724, 736, 736, 826, 832, 996, 1050], "q = (1/2, 0, 1/2)": [34, 57, 58, 60, 67, 75, 92, 92, 103, 108, 109, 130, 131, 142, 142, 144, 156, 167, 179, 180, 183, 262, 273, 296, 308, 331, 352, 361, 375, 376, 396, 725, 733, 764, 775, 790, 815, 1001, 1004], "q = (0, 1/2, 1)": [36, 57, 68, 68, 69, 70, 75, 98, 103, 108, 120, 120, 130, 134, 149, 152, 156, 162, 170, 170, 198, 262, 288, 298, 307, 326, 342, 366, 371, 382, 386, 727, 732, 767, 775, 793, 820, 1000, 1012]}, "dispersion_cm-1": {"(ζ, 0, 0)": {"ζ = 0": [-32, 0, 0, 0, 44, 47, 74, 88, 93, 93, 98, 109, 109, 131, 147, 152, 155, 160, 170, 170, 184, 288, 288, 297, 310, 332, 356, 357, 377, 377, 388, 728, 728, 731, 781, 812, 816, 997, 1010], "ζ = 3/4*": [35, 44, 54, 59, 68, 80, 82, 88, 90, 99, 104, 112, 122, 128, 133, 145, 155, 158, 166, 168, 181, 278, 296, 297, 312, 334, 349, 371, 373, 379, 388, 724, 735, 742, 760, 808, 825, 997, 1028], "ζ = 3/2": [36, 57, 68, 68, 69, 70, 75, 98, 103, 108, 120, 120, 130, 134, 149, 152, 156, 162, 170, 170, 198, 262, 288, 298, 307, 326, 342, 366, 371, 382, 386, 727, 732, 767, 775, 793, 820, 1000, 1012]}, "(ζ, ζ, 0)": {"ζ = 0": [-32, 0, 0, 0, 44, 47, 74, 88, 93, 93, 98, 109, 109, 131, 147, 152, 155, 160, 170, 170, 184, 288, 288, 297, 310, 332, 356, 357, 377, 377, 388, 728, 728, 731, 781, 812, 816, 997, 1010], "ζ = 1/3*": [49, 52, 60, 71, 74, 77, 90, 96, 106, 111, 116, 125, 127, 135, 145, 153, 159, 161, 171, 180, 188, 272, 283, 296, 307, 322, 355, 364, 366, 367, 399, 728, 729, 774, 782, 793, 805, 1000, 1006], "ζ = 1/2": [36, 57, 68, 68, 69, 70, 75, 98, 103, 108, 120, 120, 130, 134, 149, 152, 156, 162, 170, 170, 198, 262, 288, 298, 307, 326, 342, 366, 371, 382, 386, 727, 732, 767, 775, 793, 820, 1000, 1012]}, "(0, 0, ζ)": {"ζ = 0": [-32, 0, 0, 0, 44, 44, 74, 88, 88, 93, 93, 98, 109, 109, 131, 155, 160, 160, 170, 170, 200, 288, 288, 297, 297, 356, 356, 362, 377, 377, 388, 728, 728, 731, 731, 812, 835, 997, 1051], "ζ = 3/4*": [-27, 25, 25, 41, 41, 63, 72, 76, 76, 96, 96, 105, 108, 108, 134, 154, 156, 156, 166, 166, 191, 290, 290, 305, 305, 352, 352, 367, 379, 379, 386, 726, 726, 734, 734, 818, 834, 997, 1050], "ζ = 3/2": [-18, 35, 35, 46, 46, 59, 59, 69, 96, 96, 102, 108, 108, 111, 128, 154, 154, 156, 161, 161, 178, 291, 291, 313, 313, 346, 346, 374, 380, 380, 383, 724, 724, 736, 736, 826, 832, 996, 1050]}}, "density_of_states": {"bin_width_cm-1": 100, "percent_of_modes": [23, 31, 7, 18, 0, 0, 0, 12, 4, 2, 3], "percent_imaginary": 0.1}, "mean_frequency_cm-1": null, "zero_point_energy_meV_per_atom": null, "vibrational_entropy_J_per_K_mol_atoms": null, "isochoric_heat_capacity_J_per_K_mol_atoms": null}, "structure": {"cell": {"a": 5.99, "c": 21.422}, "sites": [["Ba", "3a", 0, 0, 0], ["Ba", "6c", 0, 0, 0.2016], ["Mo", "6c", 0, 0, 0.4068], ["O", "18h", 0.167, 0.833, 0.1017], ["N", "6c", 0, 0, 0.3263]], "relaxed_in": "r²SCAN", "starting_structure": "a calculated one from the Materials Project"}, "ground_state": {"method": "r²SCAN", "program": "our DFT code", "energy_above_hull_meV_per_atom": 9, "magnetic_order": "none"}, "notes_on_the_results": {"notes": ["There are imaginary modes at 2 of the 4 wavevectors that were calculated. The lowest calculated mode is 32i cm⁻¹ at Γ. It has 100% of its kinetic energy on O, and moves the atoms mostly perpendicular to c. O moves furthest. So the crystal would distort at 0 K, unless zero-point motion prevents it. Heat can make such a structure stable, which harmonic phonons can't show.", "The sums over the modes don't count as values, since they need every mode to be real. With every imaginary mode taken as a real one of the same size, the sums over the zone give a mean frequency of 316 cm⁻¹, a zero-point energy of 58.7 meV per atom, and at 298 K an entropy of 27.8 and a heat capacity of 19.8 J/(K·mol of atoms). The lowest gap in the spectrum runs from 200 to 262 cm⁻¹.", "The remaining notes are on the crystal's structure and ground state.", "The crystal lies 9 meV per atom above another structure of this formula, one from our own calculations in space group C2."]}, "run_times": {"this_property": ["Our DFT code, r²SCAN single point (13 atoms, 128 k-points): 11 s on 4 vCPUs (AMD EPYC).", "Our DFT code, r²SCAN single point, 44 runs: from 10 s (13 atoms, 128 k-points) to 24 s (26 atoms, 64 k-points) on 16 vCPUs (AMD EPYC), summing to 13 min.", "Our DFT code, r²SCAN DFPT permittivity and Born charges with their ground state (13 atoms, 50 k-points, further k-points of its own for the field's response): 14 s on 16 vCPUs (AMD EPYC).", "phonopy, phonon spectrum and thermal properties from given force constants (13 atoms): 3 s on 4 vCPUs (AMD EPYC).", "phonopy, phonon density of states from given force constants (13 atoms): 2 s on 4 vCPUs (AMD EPYC).", "phonopy, phonon dispersion from given force constants (13 atoms): 2 s on 4 vCPUs (AMD EPYC).", "Together these used 3.6 vCPU-hours."]}}